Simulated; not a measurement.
{"formula": "NaPd4As3", "space_group": "Imm2", "property": "relaxed structure and formation energy", "method": {"name": "r²SCAN", "program": "dft", "known_error": "On compounds other than oxides and halides in our tests, it missed measured formation enthalpies by 0.06 eV per atom and volumes by 1.6% on average. Its competing phases and elements may have used any of our builds. Put on one zero, their energies agreed within 0.13 meV per atom in nine of ten, but about one magnetic run in fifty ended in another state."}, "notes": ["A learned potential took the relaxation's first steps, and DFT finished it. No distortion of lower symmetry was looked for, except any that an order of spins or orbitals brings, so the crystal may be unstable against one.", "The hull is built from a list of measured and predicted phases of these elements, in the same method. Most of those were relaxed by a learned potential and then loosely by DFT, which in a few left the potential's cell as it was.", "In our tests the cohesive energies of 22 transition metals missed by 0.4 eV per atom on average, and a compound carries its elements' errors in proportion.", "The states at the Fermi level are averaged over about 0.1 eV.", "A label such as Pd1 counts that element's sites, in the structure's order.", "The formation energy is relative to bcc Na, fcc Pd (ferromagnetic in r²SCAN, unlike the real metal; the moments lower that metal by about 10 meV per Pd atom) and black As (not its usual form)."], "caution": "Some of these results are doubtful; see the notes after them.", "structure": {"cell": {"a": 3.706, "b": 12.255, "c": 6.252}, "sites": [["Na", "2a", 0, 0, 0], ["Pd", "4d", 0, 0.1207, 0.4259], ["Pd", "4d", 0, 0.3299, 0.2785], ["As", "2b", 0, 0.5, 0.0769], ["As", "4d", 0, 0.3028, 0.6718]], "relaxed_in": "r²SCAN", "before_relaxation": {"source": "a calculated one, made by putting other elements into a structure from the Materials Project or the Crystallography Open Database and relaxing it with the learned potential PET-OMat", "space_group": "Imm2", "cell": {"a": 3.687, "b": 12.464, "c": 6.325}, "sites": [["Na", "2a", 0, 0, 0], ["Pd", "4d", 0, 0.1211, 0.4263], ["Pd", "4d", 0, 0.3286, 0.2764], ["As", "2b", 0, 0.5, 0.084], ["As", "4d", 0, 0.3035, 0.6703]]}}, "values": {"formation_energy_eV_per_atom": -0.422, "energy_above_hull_meV_per_atom": 36, "cohesive_energy_eV_per_atom": 3.68, "band_gap_eV": 0.0, "states_at_fermi_level_per_eV_per_atom": 0.44, "unenhanced_sommerfeld_coefficient_mJ_per_K2_per_mol_of_atoms": 1.04, "density_g_per_cm3": 7.88, "volume_Å3_per_atom": 17.75, "magnetic_order": "none", "dimensions_of_bonding": 3, "is_polar": true, "nearest_neighbours_Å": {"Pd–As": 2.44, "Na–Pd": 3.05}, "neighbours": {"Na": "6 Pd (2 at 3.05 and 4 at 3.11 Å), 6 As at 3.23 Å and 2 Na at 3.71 Å [distorted NaAs₆ trigonal prism]", "Pd1": "5 As (2 at 2.55, 2 at 2.61 and 1 at 2.71 Å), 4 Pd (1 at 2.72, 2 at 2.94 and 1 at 2.96 Å) and 1 Na at 3.05 Å", "Pd2": "4 As (1 at 2.44, 1 at 2.48 and 2 at 2.55 Å), 3 Pd (1 at 2.72 and 2 at 2.94 Å) and 2 Na at 3.11 Å", "As1": "6 Pd (2 at 2.44 and 4 at 2.55 Å) and 2 Na at 3.23 Å", "As2": "6 Pd at 2.48 to 2.71 Å and 2 Na at 3.23 Å"}, "lowest_mixture_of_other_formulas": [{"formula": "Na2Pd12As7", "space_group": "P-3", "share_of_atoms": 0.7, "formation_energy_eV_per_atom": -0.453, "structure_is_from": "Alexandria"}, {"formula": "NaPdAs", "space_group": "Cmcm", "share_of_atoms": 0.175, "formation_energy_eV_per_atom": -0.557, "structure_is_by_analogy": true}, {"formula": "PdAs2", "space_group": "Pa-3", "share_of_atoms": 0.125, "formation_energy_eV_per_atom": -0.345, "structure_is_from": "the Materials Project"}], "energy_above_that_mixture_meV_per_atom": 36}, "notes_on_the_results": {"notes": ["Through its 6 As, Na shares faces with 2 Na, edges with 10 Pd, and corners with 16 Pd. Through its 5 As, Pd1 shares a face with 1 Pd, edges with 2 Na and 5 Pd, and corners with 6 Na and 12 Pd (Pd–As–Pd 124 to 137°). Through its 4 As, Pd2 shares a face with 1 Pd, edges with 3 Na and 2 Pd, and corners with 2 Na and 13 Pd (Pd–As–Pd 93 to 133°).", "Another structure of this formula, one from Alexandria in space group P4/mmm, lies 2 meV per atom below the crystal, which counts as a tie, and has nearly the same volume.", "No lower state came from starting with parallel spins."]}, "run_times": {"relaxation_and_ground_state": ["The learned potential PET-MAD, first guess at the structure, which DFT may not use (8 atoms): 12 s on 4 vCPUs (AMD EPYC).", "r²SCAN single point, 5 runs (8 atoms): from 15 s (60 k-points, spin-polarised) to 44 s (648 k-points) on 4 vCPUs (Intel Xeon), summing to 2.3 min.", "r²SCAN relaxation (8 atoms, 240 k-points, 5 steps): 14 s on 16 vCPUs (Intel Xeon).", "r²SCAN single point with band energies (8 atoms, 432 k-points, bands at 249 k-points): 25 s on 16 vCPUs (Intel Xeon).", "Together these used 20 vCPU-minutes."]}}